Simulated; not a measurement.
{"formula": "Ba2Pd6ZnAs", "space_group": "C2/m", "property": "relaxed structure and formation energy", "method": {"name": "r²SCAN", "program": "dft", "known_error": "On alloys and other crystals with few anions or none in our tests, it missed measured formation enthalpies by 0.05 eV per atom and volumes by 1.5% on average. Its competing phases and elements may have used any of our builds. Put on one zero, their energies agreed within 0.13 meV per atom in nine of ten, but about one magnetic run in fifty ended in another state."}, "notes": ["A learned potential took the relaxation's first steps, and DFT finished it. No distortion of lower symmetry was looked for, except any that an order of spins or orbitals brings, so the crystal may be unstable against one.", "The hull is built from a list of measured and predicted phases of these elements, in the same method. Most of those were relaxed by a learned potential and then loosely by DFT, which in a few left the potential's cell as it was.", "In our tests the cohesive energies of 22 transition metals missed by 0.4 eV per atom on average, and a compound carries its elements' errors in proportion.", "The states at the Fermi level are averaged over about 0.1 eV.", "A label such as Pd1 counts that element's sites, in the structure's order.", "Our list of phases has no other structure of this formula, so none was compared."], "values": {"formation_energy_eV_per_atom": -0.624, "energy_above_hull_meV_per_atom": 74, "cohesive_energy_eV_per_atom": 3.93, "band_gap_eV": 0.0, "states_at_fermi_level_per_eV_per_atom": 0.39, "unenhanced_sommerfeld_coefficient_mJ_per_K2_per_mol_of_atoms": 0.91, "density_g_per_cm3": 8.01, "volume_Å3_per_atom": 21.85, "magnetic_order": "none", "dimensions_of_bonding": 3, "is_polar": false, "nearest_neighbours_Å": {"Pd–As": 2.45, "Pd–Zn": 2.54, "Ba–Pd": 3.19}, "neighbours": {"Ba": "11 Pd at 3.19 to 3.50 Å and 2 Zn at 3.65 Å", "Pd1": "1 As at 2.52 Å, 1 Zn at 2.54 Å, 4 Pd (2 at 2.69 and 2 at 2.77 Å) and 3 Ba (2 at 3.19 and 1 at 3.49 Å)", "Pd2": "1 As at 2.45 Å, 1 Zn at 2.58 Å, 4 Pd at 2.69 to 3.01 Å and 4 Ba (1 at 3.35, 1 at 3.45 and 2 at 3.50 Å)", "Zn": "6 Pd (2 at 2.54 and 4 at 2.58 Å) and 4 Ba at 3.65 Å", "As": "6 Pd (4 at 2.45 and 2 at 2.52 Å)"}, "lowest_mixture_of_other_formulas": [{"formula": "BaPd3As", "space_group": "I4_1md", "share_of_atoms": 0.5, "formation_energy_eV_per_atom": -0.769, "structure_is_by_analogy": true}, {"formula": "BaPd2", "space_group": "Fd-3m", "share_of_atoms": 0.3, "formation_energy_eV_per_atom": -0.648, "structure_is_from": "the Materials Project"}, {"formula": "PdZn", "space_group": "P4/mmm", "share_of_atoms": 0.2, "formation_energy_eV_per_atom": -0.596, "structure_is_from": "the Materials Project"}], "energy_above_that_mixture_meV_per_atom": 74}, "structure": {"cell": {"a": 12.176, "b": 5.742, "c": 8.166, "beta": 130.06}, "sites": [["Ba", "4i", 0.2609, 0, 0.8085], ["Pd", "4i", 0.2472, 0, 0.3684], ["Pd", "8j", 0.0282, 0.238, 0.2925], ["Zn", "2a", 0, 0, 0], ["As", "2d", 0, 0.5, 0.5]], "relaxed_in": "r²SCAN", "before_relaxation": {"source": "a calculated one from the Alexandria database", "space_group": "C2/m", "cell": {"a": 12.227, "b": 5.827, "c": 8.227, "beta": 129.75}, "sites": [["Ba", "4i", 0.2622, 0, 0.8082], ["Pd", "4i", 0.2479, 0, 0.372], ["Pd", "8j", 0.0265, 0.2379, 0.2922], ["Zn", "2a", 0, 0, 0], ["As", "2d", 0, 0.5, 0.5]]}}, "notes_on_the_results": {"notes": ["The formation energy is relative to bcc Ba, fcc Pd (ferromagnetic in r²SCAN, unlike the real metal; the moments lower that metal by about 10 meV per Pd atom), hcp Zn and black As (not its usual form).", "No lower state came from starting with parallel spins."]}, "run_times": {"relaxation_and_ground_state": ["The learned potential PET-MAD, first guess at the structure, which DFT may not use (10 atoms): 11 s on 4 vCPUs (AMD EPYC).", "r²SCAN single point, 2 runs (10 atoms): 19 s (45 k-points, spin-polarised) and 26 s (144 k-points, light settings) on 4 vCPUs (Intel Xeon).", "r²SCAN single point, 3 runs (10 atoms): from 10 s (144 k-points, spin-polarised, light settings) to 30 s (486 k-points) on 16 vCPUs (Intel Xeon), summing to 50 s.", "r²SCAN relaxation (10 atoms, 180 k-points, 6 steps): 22 s on 16 vCPUs (Intel Xeon).", "r²SCAN single point with band energies (10 atoms, 240 k-points, bands at 300 k-points): 13 s on 16 vCPUs (AMD EPYC).", "Together these used 26 vCPU-minutes."]}}